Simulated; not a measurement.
{"title": "On amorphous HfO₂ with 6.7 F per nm², GaCl₃ hands one Cl to one Hf atom, and leaves with one of the surface's halogen atoms", "sort": "barrier of a ligand exchange", "process": "A model of a step in thermal atomic layer etching. Materials and reagents are varied systematically, so this pair needn't be a known or workable etch.", "equation": "F* + GaCl₃ → Cl* + GaFCl₂", "notation": "A star marks what is bound to the surface. Each gas is the one written molecule, though some would condense or form dimers, as those of Al and Ga do strongly.", "surface": "amorphous HfO₂ with 6.7 F per nm². The reacting atom is one of the top Hf atoms, chosen for its bonds to F. It starts with 5 F and 1 O as neighbours, of which 1 F is terminal. Only paths that hand the ligand to that atom were searched. A deeper search found a form 0.21 eV lower in r²SCAN+rVV10, from which no path was sought.", "series": [{"series": "On fluorides and fluorinated surfaces, GaCl₃ hands one Cl to a metal atom, and leaves with one of the surface's halogen atoms", "what_changes": "the surface", "here": "amorphous HfO₂ with 6.7 F per nm²"}, {"series": "On amorphous HfO₂ with 6.7 F per nm², a reagent hands one Cl to one Hf atom, and leaves with one of the surface's halogen atoms", "what_changes": "the reagent", "here": "GaCl₃"}, {"series": "On amorphous HfO₂ with 6.7 F per nm², MCl₃ hands one Cl to one Hf atom, and leaves with one of the surface's halogen atoms", "what_changes": "the central atom M", "here": "Ga"}, {"series": "On amorphous HfO₂ with 6.7 F per nm², GaL₃ hands one L to one Hf atom, and leaves with one of the surface's halogen atoms", "what_changes": "the ligand L", "here": "Cl"}], "method": {"slab": "The slab was cut from a glass that the learned potential PET-MAD-S 1.6 quenched from the melt, and that r²SCAN+rVV10 relaxed to zero stress. Its lower part is held, and carries three split water molecules. That potential placed the water, and annealed the slab, and r²SCAN+rVV10 then chose among several forms. The top's F atoms took the places of the hydroxyls from four split water molecules. For this record DFT relaxed all but the 49 held atoms of the slab's 97 (Hf₂₈H₆O₅₅F₈), in a periodic cell of 11.05 by 10.82 Å at 92° (1.19 nm²) that is 30 Å high.", "dft": "Plane-wave PAW DFT, with a cutoff of 570 eV (around which the plane waves fade out), the Γ point alone, Gaussian smearing of 0.02 eV and a dipole correction. Each gas is one molecule in a box, at the same cutoff. Structures were converged on r²SCAN+rVV10's own forces, to 0.03 eV/Å unless a doubt says otherwise, by our optimiser, in which a learned potential only chooses the next point. Each energy is then a single point with a search for lower electronic states, magnetic ones included. The values in HSE06-D3(BJ), rev-vdW-DF2, RPBE and ωB97M-V are such single points on r²SCAN+rVV10's structures, and not those methods' own minima or saddles. RPBE has no dispersion term, so can put a state that dispersion binds, as it does a large adsorbed molecule, far too high.", "search": "Paths were searched with the potential PET-MAD (PET-MAD-S 1.6, learned from r²SCAN without spin), with D3(BJ) added. From 33 choices of reacting atoms it relaxed 224 poses with the bonds half made, tried to climb from 38 of them to saddles, and drove the bonds from 20 other starts, and found 32 paths, repeats included. The choices were of these sorts: Ga goes to a terminal F of the same Hf atom; Ga goes to a bridging F of the same Hf atom; Ga goes to a bridging F that isn't bonded to that Hf atom. 6 of the lowest paths were then tried in DFT. The record gives one that runs downhill from the gas if there is one, and otherwise the lowest, preferring those without side reactions. Each saddle has a negative curvature in DFT, and was followed down on both sides. A lower path, or another reaction altogether, may exist. Any barrier between the gas and the path's start wasn't searched for in DFT. Where a path's products lie above its saddle, it was ranked mostly by their energy in the potential. The potential also searched for deeper bound states, from about 30 starts in which the ligand had already passed. In r²SCAN+rVV10, none had a rise to the products over 0.1 eV above the path's largest. DFT relaxed the adsorbed complex from a given start, which was adapted from a like gas's structure on this face.", "zero_point_terms": "They are harmonic, from the vibrations of 11 atoms at and around the reacting bonds, with all the others held.", "warnings": "The optimiser's points go through the program's interface for dynamics, which can warn of a trajectory's energy whenever the search jumps to an unrelated structure. A real change of electronic state at a given structure shows against its single point, and is then listed as a doubt."}, "known_errors": ["This sort missed our check against the temperatures at which chlorosilanes begin to exchange Cl for F on fluoride powders, which tests only an order. Over 14 cases, the path's highest point over the free reagent in r²SCAN+rVV10 put 16 of 22 like pairs (73%) in the measured order, where the mark was 75% and chance gives 50%. No other reagent or sort of surface was tested. Si(CH₃)₄, which doesn't react, lay above SiCl₄ on 5 of the 5 fluorides that have both values, where the mark was 5 of 6. No single step's measured barrier was found.", "A search with twice the effort and another seed led DFT to a highest saddle or a product over 0.1 eV lower in 8 of 28 repeated cases (by up to 1.19 eV), and to another sort of outcome in 3. On bare oxides alone, it found a lower one in 4 of 7. A finer k-mesh changed 14 cases' energies by 0.003 eV on average (0.4% of their mean size), and by at most 0.01.", "Molecules and crystals passed our check of the changes between like cases, against measured or tabulated enthalpies, which include the vibrations that these energies lack. r²SCAN+rVV10's mean errors, with their shares of the enthalpies' mean size, were 0.17 eV (5%) for 19 sublimations of halides, 0.10 eV (9%) for 13 gaseous dimers and adducts, 0.31 eV (33%) for 9 gas reactions that each exchange two to four F for Cl (half of it from InF₃ alone) and 0.33 eV (35%) for 4 reactions that form gaseous acetylacetonates. In the first two groups its values mostly lie above the enthalpies. On r²SCAN+rVV10's structures the four shares were 4, 8, 50 and 52% in HSE06-D3(BJ); 11, 10, 39 and 46% in rev-vdW-DF2; 43, 42, 41 and 53% in RPBE; 4, 5, 35 and 24% in ωB97M-V.", "Energies are electronic ones, extrapolated to no smearing, with no zero-point, thermal or entropy terms and no spin–orbit coupling. They hold for this slab and coverage, and the slab's size wasn't varied for this case."], "doubts": ["This is one patch of 1.2 nm² of one glass, whose sites differ from each other and from other patches'.", "Some of these results are doubtful; see the notes after them."], "reacting_bonds": {"site_and_mechanism": "Ga goes to a terminal F of the same Hf atom", "bonds_to_form": ["Cl101–Hf55", "Ga98–F97"], "bonds_to_break": ["Ga98–Cl101"], "bonds_free_to_break_or_stay": ["F97–Hf55"]}, "outcome": "One saddle was found on the path. The step's largest rise is from the adsorbed complex to the products apart.", "values": [{"quantity": "barrier", "definition": "The energy of the saddle less that of the adsorbed complex. The path itself starts 0.63 eV above the latter, and no barrier between those two was calculated.", "eV": {"r²SCAN+rVV10": 0.88, "HSE06-D3(BJ)": 1.1, "rev-vdW-DF2": 0.93, "RPBE": 0.62, "ωB97M-V": 0.98}, "agreement": "The slab's 4 methods with dispersion span 0.22 eV, or 25% of r²SCAN+rVV10's value.", "zero_point_term_to_add_eV": {"r²SCAN+rVV10": 0.01}}, {"quantity": "saddle's energy from the gas", "definition": "The energy of the saddle less that of the reactants apart. It's negative where the saddle lies below the gas's level.", "eV": {"r²SCAN+rVV10": -0.97, "HSE06-D3(BJ)": -0.84, "rev-vdW-DF2": -0.49, "RPBE": 0.55, "ωB97M-V": -0.92}, "agreement": "The slab's 4 methods with dispersion agree on the sign, and span 0.48 eV, or 49% of r²SCAN+rVV10's value. RPBE, without dispersion, has the opposite sign to r²SCAN+rVV10.", "zero_point_term_to_add_eV": {"r²SCAN+rVV10": 0.04}}, {"quantity": "reverse barrier", "definition": "The energy of the saddle less that of the path's end.", "eV": {"r²SCAN+rVV10": 0.22, "HSE06-D3(BJ)": 0.31, "rev-vdW-DF2": 0.26, "RPBE": 0.44, "ωB97M-V": 0.26}, "agreement": "The slab's 4 methods with dispersion span 0.09 eV, or 41% of r²SCAN+rVV10's value.", "zero_point_term_to_add_eV": {"r²SCAN+rVV10": 0.0}}, {"quantity": "largest rise", "definition": "Each method's own largest rise from one state to a later one, between the reactants and the products, among the states that it calculated. In r²SCAN+rVV10 it's from the adsorbed complex to the products apart.", "eV": {"r²SCAN+rVV10": 2.44, "HSE06-D3(BJ)": 2.51, "rev-vdW-DF2": 2.02, "RPBE": 0.7, "ωB97M-V": 2.49}, "agreement": "The slab's 4 methods with dispersion span 0.49 eV, or 20% of r²SCAN+rVV10's value.", "zero_point_term_to_add_eV": {"r²SCAN+rVV10": -0.04}}, {"quantity": "adsorption energy", "definition": "The energy of the adsorbed complex less that of the reactants apart. It's negative where the gas binds. That state is a chemically bound adduct, with Ga98–O76 formed. The whole face wasn't searched.", "eV": {"r²SCAN+rVV10": -1.85, "HSE06-D3(BJ)": -1.95, "rev-vdW-DF2": -1.42, "RPBE": -0.07, "ωB97M-V": -1.9}, "agreement": "The slab's 4 methods with dispersion agree on the sign, and span 0.53 eV, or 29% of r²SCAN+rVV10's value. RPBE, without dispersion, has the same sign as r²SCAN+rVV10.", "zero_point_term_to_add_eV": {"r²SCAN+rVV10": 0.04}}, {"quantity": "reaction energy", "definition": "The energy of the products apart less that of the reactants apart. It's negative where the step releases energy. The surface after was relaxed from this path's end, and may not be in its lowest form.", "eV": {"r²SCAN+rVV10": 0.6, "HSE06-D3(BJ)": 0.56, "rev-vdW-DF2": 0.6, "RPBE": 0.63, "ωB97M-V": 0.59}, "agreement": "The slab's 4 methods with dispersion agree on the sign, and span 0.04 eV, or 7% of r²SCAN+rVV10's value. RPBE, without dispersion, has the same sign as r²SCAN+rVV10.", "zero_point_term_to_add_eV": {"r²SCAN+rVV10": 0.0}}, {"quantity": "reaction energy before anything leaves", "definition": "The energy of the path's end less that of the reactants apart.", "eV": {"r²SCAN+rVV10": -1.19, "HSE06-D3(BJ)": -1.15, "rev-vdW-DF2": -0.74, "RPBE": 0.11, "ωB97M-V": -1.18}, "agreement": "The slab's 4 methods with dispersion agree on the sign, and span 0.45 eV, or 38% of r²SCAN+rVV10's value. RPBE, without dispersion, has the opposite sign to r²SCAN+rVV10.", "zero_point_term_to_add_eV": {"r²SCAN+rVV10": 0.04}}, {"quantity": "desorption energy of what leaves", "definition": "The energy of the products apart less that of the path's end. It includes the surface's relaxation afterwards, and no barrier to it was searched for.", "eV": {"r²SCAN+rVV10": 1.78, "HSE06-D3(BJ)": 1.71, "rev-vdW-DF2": 1.34, "RPBE": 0.52, "ωB97M-V": 1.77}, "agreement": "The slab's 4 methods with dispersion agree on the sign, and span 0.44 eV, or 25% of r²SCAN+rVV10's value. RPBE, without dispersion, has the same sign as r²SCAN+rVV10.", "zero_point_term_to_add_eV": {"r²SCAN+rVV10": -0.04}}, {"quantity": "reaction energy once the surface has settled", "definition": "The same equation's energy, with the surface after in the lowest form that a separate search found for the ligand on that atom. It was relaxed by DFT, at a cutoff of 570 eV throughout, and no path to it was calculated. This record's doubts don't cover that form. It counts from the lower form of the starting surface, and not from the path's own. Any moves count from a rebuilt surface, 0.21 eV below the prepared one in r²SCAN+rVV10, in which the Hf atom has 5 F and 1 O as neighbours. An O and an F beside that atom have traded sites.", "eV": {"r²SCAN+rVV10": 0.55, "rev-vdW-DF2": 0.52, "RPBE": 0.6, "HSE06-D3(BJ)": 0.46, "ωB97M-V": 0.55}, "agreement": "The slab's 4 methods with dispersion agree on the sign, and span 0.09 eV, or 16% of r²SCAN+rVV10's value. RPBE, without dispersion, has the same sign as r²SCAN+rVV10."}], "rate_constants": {"about": "log₁₀ of rates in s⁻¹ over one saddle at one site, by harmonic transition-state theory. Each takes its method's energies, and r²SCAN+rVV10's quantum vibrations of the atoms that the zero-point terms cover, with those under 50 cm⁻¹ raised to that. The spread is that of the methods with dispersion. It isn't the whole error, since tunnelling, other paths, anharmonic motion and the other atoms' entropy are left out. None is given where a barrier is too low for the theory, or from a molecule that the method binds by under 3kT. They haven't been checked against measurements, and aren't rates of growth or etching.", "tables": [{"of": "From the gas over the saddle. It's for a free site and an ideal gas at 1 Torr, and holds while adsorbed molecules mostly desorb again. None is given where they would mostly fill the site. The products lie above this saddle, so the whole step can be far slower.", "rates": [{"celsius": 350, "log10_per_second": {"r²SCAN+rVV10": null, "HSE06-D3(BJ)": null, "rev-vdW-DF2": 2.9, "RPBE": -5.4, "ωB97M-V": null}}]}, {"of": "From the adsorbed complex over the saddle. The molecule can desorb instead, so this doesn't rank gases by how readily they react. The products lie above this saddle, so the whole step can be far slower.", "rates": [{"celsius": 150, "log10_per_second": {"r²SCAN+rVV10": 1.5, "HSE06-D3(BJ)": -1.1, "rev-vdW-DF2": 0.9, "RPBE": null, "ωB97M-V": 0.4}, "spread_in_decades": 2.6}, {"celsius": 250, "log10_per_second": {"r²SCAN+rVV10": 3.5, "HSE06-D3(BJ)": 1.4, "rev-vdW-DF2": 3.1, "RPBE": null, "ωB97M-V": 2.6}, "spread_in_decades": 2.1}, {"celsius": 350, "log10_per_second": {"r²SCAN+rVV10": 4.9, "HSE06-D3(BJ)": 3.1, "rev-vdW-DF2": 4.5, "RPBE": null, "ωB97M-V": 4.1}, "spread_in_decades": 1.8}]}, {"of": "Backwards from the path's end over the saddle. The molecule can desorb instead, so this doesn't rank gases by how readily they react.", "rates": [{"celsius": 150, "log10_per_second": {"r²SCAN+rVV10": 9.5, "HSE06-D3(BJ)": 8.4, "rev-vdW-DF2": 9.0, "RPBE": 6.8, "ωB97M-V": 9.0}, "spread_in_decades": 1.1}, {"celsius": 250, "log10_per_second": {"r²SCAN+rVV10": 10.0, "HSE06-D3(BJ)": 9.2, "rev-vdW-DF2": 9.6, "RPBE": 7.8, "ωB97M-V": 9.6}, "spread_in_decades": 0.8}, {"celsius": 350, "log10_per_second": {"r²SCAN+rVV10": 10.3, "HSE06-D3(BJ)": 9.6, "rev-vdW-DF2": 10.0, "RPBE": 8.5, "ωB97M-V": 10.0}, "spread_in_decades": 0.7}]}]}, "notes": ["The potential also found a route to the products apart with no saddle, whose top it puts at +0.5 eV, so the gas may be able to leave without crossing this one.", "The bond Ga98–F97 is already made at the path's start, so the reagent is chemically bound there, and any barrier to that bond's forming is unknown."], "states": {"about": "All of these are r²SCAN+rVV10's, unless a key names another method. An atom's number is its place in the cell, and a bonded neighbour is any atom within about 1.3 times the sum of the covalent radii, which at a saddle can be a mere contact. Energies count from the surface before the step, with any arriving gas far away. An imaginary wavenumber is from DFT's curvature along a direction that the optimiser's model gave, so its size is a lower limit. A slab's gap and edges are those of the whole thin slab at its k-points, surface states and underside included, so they aren't the material's own. Where a molecule has no bound empty level, its LUMO is a state of its box. The dipole is the whole cell's, and is positive where its positive end is on top.", "in_order": [{"state": "the surface before the step", "is": "a minimum", "lengths_Å": {"F97–Hf55": 1.89}, "bonded_neighbours_Å": {"Hf55": "F97 1.89, F72 2.06, F96 2.09, F70 2.15, F94 2.16, O81 1.96", "F97": "Hf55 1.89"}, "bader_charges_e": {"Hf55": 2.81, "F97": -0.69}, "gap_eV": {"r²SCAN+rVV10": 4.34, "HSE06-D3(BJ)": 5.45}, "band_edges_from_the_vacuum_eV": {"r²SCAN+rVV10": {"highest_filled": -7.09, "lowest_empty": -2.74}, "HSE06-D3(BJ)": {"highest_filled": -7.78, "lowest_empty": -2.34}}, "dipole_e_Å": -0.4}, {"state": "the arriving gas", "is": "a molecule of GaCl₃", "lengths_Å": {"Ga98–Cl101": 2.1}, "bonded_neighbours_Å": {"Ga98": "Cl101 2.10, Cl100 2.10, Cl99 2.10", "Cl101": "Ga98 2.10"}, "bader_charges_e": {"Ga98": 1.61, "Cl101": -0.54}, "homo_lumo_gap_eV": {"r²SCAN+rVV10": 5.66, "HSE06-D3(BJ)": 6.6}}, {"state": "the adsorbed complex", "is": "a minimum off the path, the lowest that was found with the gas whole, which may lie at another site", "energy_eV": -1.85, "lengths_Å": {"Ga98–Cl101": 2.1, "Ga98–O76": 1.9, "Cl99–Hf73": 2.7}, "bonded_neighbours_Å": {"Hf73": "O59 1.97, O63 2.02, O66 2.12, O76 2.35, O67 2.45, F77 2.10, Cl99 2.70", "O76": "Ga98 1.90, Hf69 2.22, Hf60 2.22, Hf73 2.35", "Ga98": "O76 1.90, Cl101 2.10, Cl100 2.20, Cl99 2.24", "Cl99": "Ga98 2.24, Hf73 2.70", "Cl101": "Ga98 2.10"}, "bader_charges_e": {"Hf73": 2.7, "O76": -1.38, "Ga98": 1.72, "Cl99": -0.63, "Cl101": -0.54, "sum over the atoms from the gas": -0.06}, "gap_eV": {"r²SCAN+rVV10": 4.28, "HSE06-D3(BJ)": 5.37}, "dipole_e_Å": -0.63, "other_bonds_since_the_reactants": "Hf73–Cl99, O76–Ga98 and Hf79–Cl100 formed"}, {"state": "the path's start", "is": "a minimum", "energy_eV": -1.22, "lengths_Å": {"Cl101–Hf55": 2.75, "Ga98–F97": 1.9, "Ga98–Cl101": 2.3, "F97–Hf55": 2.11}, "other_bonds_since_the_reactants": "Hf74–Cl99 and F95–Ga98 formed"}, {"state": "the saddle", "is": "a saddle", "energy_eV": -0.97, "lengths_Å": {"Cl101–Hf55": 2.47, "Ga98–F97": 1.84, "Ga98–Cl101": 3.13, "F97–Hf55": 2.16}, "angles_deg": {"Ga98–Cl101–Hf55": 73, "F97–Hf55–Cl101": 73, "Cl101–Ga98–F97": 61, "Hf55–F97–Ga98": 116}, "imaginary_wavenumber_per_cm": 75, "bonded_neighbours_Å": {"Hf55": "O81 1.98, F72 2.07, F96 2.11, F94 2.11, F70 2.12, F97 2.16, Cl101 2.47", "F97": "Ga98 1.84, Hf55 2.16", "Ga98": "F97 1.84, F95 1.92, Cl100 2.10, Cl99 2.20", "Cl101": "Hf55 2.47"}, "bader_charges_e": {"Hf55": 2.78, "F97": -0.76, "Ga98": 1.86, "Cl101": -0.68}, "gap_eV": {"r²SCAN+rVV10": 4.35, "HSE06-D3(BJ)": 5.4}, "dipole_e_Å": -0.67, "other_bonds_since_the_reactants": "Hf74–Cl99 and F95–Ga98 formed, and Hf74–F95 parted"}, {"state": "the path's end", "is": "a minimum", "energy_eV": -1.19, "lengths_Å": {"Cl101–Hf55": 2.42, "Ga98–F97": 1.84, "Ga98–Cl101": 4.55, "F97–Hf55": 2.15}, "bonded_neighbours_Å": {"Hf55": "O81 2.01, F72 2.09, F70 2.11, F96 2.12, F97 2.15, F94 2.16, Cl101 2.42", "F97": "Ga98 1.84, Hf55 2.15", "Ga98": "F97 1.84, F95 1.86, Cl100 2.09, Cl99 2.16", "Cl101": "Hf55 2.42"}, "bader_charges_e": {"Hf55": 2.79, "F97": -0.75, "Ga98": 1.87, "Cl101": -0.68}, "gap_eV": {"r²SCAN+rVV10": 4.36, "HSE06-D3(BJ)": 5.45}, "dipole_e_Å": -0.59, "other_bonds_since_the_reactants": "Hf74–Cl99 and F95–Ga98 formed, and Hf74–F95 parted"}, {"state": "the surface after the step", "is": "a minimum", "lengths_Å": {"Cl101–Hf55": 2.35}, "bonded_neighbours_Å": {"Hf55": "O81 1.94, F72 2.06, F96 2.09, F70 2.14, F94 2.15, Cl101 2.35", "Cl101": "Hf55 2.35"}, "bader_charges_e": {"Hf55": 2.73, "Cl101": -0.63}, "gap_eV": {"r²SCAN+rVV10": 4.35, "HSE06-D3(BJ)": 5.45}, "band_edges_from_the_vacuum_eV": {"r²SCAN+rVV10": {"highest_filled": -7.21, "lowest_empty": -2.86}, "HSE06-D3(BJ)": {"highest_filled": -7.89, "lowest_empty": -2.44}}, "dipole_e_Å": -0.48}, {"state": "the leaving gas", "is": "a molecule of GaCl₂F", "lengths_Å": {"Ga98–F97": 1.73}, "bonded_neighbours_Å": {"F97": "Ga98 1.73", "Ga98": "F97 1.73, Cl99 2.09, Cl100 2.09"}, "bader_charges_e": {"F97": -0.7, "Ga98": 1.76}, "homo_lumo_gap_eV": {"r²SCAN+rVV10": 5.87, "HSE06-D3(BJ)": 6.82}}]}, "structures": {"about": "Positions in Å of the reacting groups and the atoms that hold them, with the vacuum along +z. The minima and saddles are r²SCAN+rVV10's. The slab is periodic in its plane, so two bonded atoms may be printed a cell apart.", "the path's start": "Hf55 4.58 5.64 16.76; F70 6.73 5.54 16.84; F72 5.07 3.66 16.68; Hf74 4.70 1.56 15.98; O81 3.46 5.40 15.22; F94 3.20 7.18 17.07; F95 2.79 2.54 16.97; F96 5.53 7.25 15.82; F97 2.93 4.80 17.78; Ga98 3.57 3.36 18.85; Cl99 4.93 1.59 18.66; Cl100 2.02 3.00 20.23; Cl101 5.12 4.99 19.38", "the saddle": "Hf55 4.60 5.64 16.88; F70 6.68 5.30 16.63; F72 4.89 3.59 16.81; Hf74 4.75 1.54 15.97; O81 3.43 5.38 15.30; F94 3.18 7.19 17.08; F95 2.43 2.56 17.08; F96 5.61 7.27 16.00; F97 2.89 4.82 17.91; Ga98 3.16 3.20 18.74; Cl99 4.72 1.65 18.76; Cl100 1.85 3.12 20.37; Cl101 5.20 5.52 19.27", "the path's end": "Hf55 4.61 5.58 16.96; F70 6.66 5.23 16.60; F72 4.93 3.52 16.90; Hf74 4.77 1.54 15.97; O81 3.36 5.27 15.42; F94 3.05 7.07 17.14; F95 2.23 2.76 17.13; F96 5.49 7.13 15.81; F97 3.34 4.71 18.45; Ga98 2.88 2.98 18.85; Cl99 4.50 1.54 18.88; Cl100 1.39 2.93 20.31; Cl101 5.51 6.69 18.91"}, "notes_on_the_results": {"doubts": ["The path's start lies 0.63 eV above the adsorbed complex. No path up to it was converged, so a higher saddle may lie there.", "In the adsorbed complex, from which the barrier counts, the gas is bonded to Hf73, O76 and Hf79 and not to the reacting site. In r²SCAN+rVV10 0.63 eV of that value is its move from there to the path's start."]}, "run_times": ["search for a molecule's low forms with the learned potential OrbMol-v2, 2 runs (4 atoms): 10 to 20 s each on 8 vCPUs (AMD EPYC, Intel Xeon).", "search for the step's paths with the learned potential PET-MAD and D3(BJ) (101 atoms): 2,324 s on 16 vCPUs (Intel Xeon).", "r²SCAN+rVV10 relaxation, with the learned potential PET-MAD choosing the steps, 17 runs (97 to 101 atoms): 52 to 196 s each on 16 vCPUs (AMD EPYC, AMD EPYC 9755, Intel Xeon).", "r²SCAN+rVV10 single point, with a search for lower electronic states, 20 runs (97 to 101 atoms): 105 to 315 s each on 16 vCPUs (AMD EPYC, AMD EPYC 9755, Intel Xeon).", "r²SCAN+rVV10 relaxation of a molecule in the DFT code, with the learned potential PET-MAD choosing the steps, 3 runs (4 atoms): 35 to 124 s each on 8 vCPUs (AMD EPYC, Intel Xeon).", "r²SCAN+rVV10 single point of a molecule in the DFT code, with a search for lower electronic states, 5 runs (4 atoms): 28 to 58 s each on 8 vCPUs (AMD EPYC, Intel Xeon).", "r²SCAN+rVV10 search for saddles and their ends in the DFT code, with the learned potential PET-MAD choosing the steps (101 atoms): 804 s on 16 vCPUs (AMD EPYC).", "rev-vdW-DF2 single point of a molecule in the DFT code, with a search for lower electronic states, 4 runs (4 atoms): 19 to 26 s each on 8 vCPUs (AMD EPYC, AMD EPYC 9755, Intel Xeon).", "RPBE single point of a molecule in the DFT code, with a search for lower electronic states, 4 runs (4 atoms): 12 to 19 s each on 8 vCPUs (AMD EPYC, Intel Xeon).", "HSE06-D3(BJ) single point of a molecule in the DFT code, with a search for lower electronic states, 4 runs (4 atoms): 27 to 40 s each on 8 vCPUs (AMD EPYC, Intel Xeon).", "ωB97M-V single point of a molecule in the DFT code, with a search for lower electronic states, 4 runs (4 atoms): 53 to 83 s each on 8 vCPUs (AMD EPYC, Intel Xeon).", "rev-vdW-DF2 single point, with a search for lower electronic states, 5 runs (97 to 101 atoms): 59 to 135 s each on 16 vCPUs (AMD EPYC, AMD EPYC 9755).", "RPBE single point, with a search for lower electronic states, 5 runs (97 to 101 atoms): 61 to 113 s each on 16 vCPUs (AMD EPYC, AMD EPYC 9755).", "HSE06-D3(BJ) single point, with a search for lower electronic states, 5 runs (97 to 101 atoms): 20 to 23 s each on one H100.", "ωB97M-V single point, with a search for lower electronic states, 5 runs (97 to 101 atoms): 49 to 63 s each on one H100.", "rev-vdW-DF2 single points on 4 structures in the DFT code, with a search for lower electronic states (101 atoms): 456 s on 16 vCPUs (Intel Xeon).", "RPBE single points on 4 structures in the DFT code, with a search for lower electronic states (101 atoms): 199 s on 16 vCPUs (AMD EPYC).", "HSE06-D3(BJ) single points on 4 structures in the DFT code, with a search for lower electronic states (101 atoms): 80 s on one H100.", "ωB97M-V single points on 4 structures in the DFT code, with a search for lower electronic states (101 atoms): 238 s on one H100.", "r²SCAN+rVV10 force constants by finite differences in the DFT code, 6 runs (97 to 101 atoms): 639 to 1,487 s each on 16 vCPUs (AMD EPYC, AMD EPYC 9755).", "r²SCAN+rVV10 force constants by finite differences in the DFT code, 2 runs (4 atoms): 115 to 133 s each on 8 vCPUs (AMD EPYC, AMD EPYC 9755).", "search for bound states with the learned potential PET-MAD and D3(BJ), 2 runs (101 atoms): 205 to 316 s each on 16 vCPUs (AMD EPYC 9755, Intel Xeon).", "search for low forms with the learned potential PET-MAD and D3(BJ), 2 runs (92 to 97 atoms): 934 to 3,118 s each on 16 vCPUs (AMD EPYC).", "search for low forms with the learned potential PET-MAD and D3(BJ), 2 runs (92 to 97 atoms): 1,340 to 1,864 s each on 32 vCPUs (AMD EPYC, Intel Xeon).", "r²SCAN+rVV10 relaxation of a molecule in the DFT code, with the learned potential OrbMol-v2 choosing the steps, 2 runs (4 atoms): 14 to 19 s each on 16 vCPUs (AMD EPYC)."]}